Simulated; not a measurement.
{"formula": "Mg2Ag9Zn", "space_group": "P4/mmm", "property": "Bader charges", "method": {"name": "r²SCAN, with Bader's analysis of the density", "program": "our DFT code", "known_error": "In our tests on over 100 crystals, our DFT code's and VASP's mean charges of an element differed by 0.01 e in the median, and by about 0.3 e at most, in perchlorates, where our DFT code's match a calculation with all the electrons."}, "notes": ["Sites are numbered by element in the order of the structure's list, and are given only where an element's atoms differ by 0.05 e or more.", "A Bader charge is not an oxidation state: in a salt it's usually smaller, and in an alloy it also counts how the atoms share the space.", "Our own script averages the atoms' charges, and gives any maximum of the density on a bond between two like atoms of a non-metal or metalloid to those atoms.", "Electrons between the atoms, as in an electride, count as an atom's unless the density has a maximum there."], "structure": {"cell": {"a": 4.095, "c": 12.273}, "sites": [["Mg", "2g", 0, 0, 0.3305], ["Ag", "1c", 0.5, 0.5, 0], ["Ag", "2e", 0, 0.5, 0.5], ["Ag", "2h", 0.5, 0.5, 0.3301], ["Ag", "4i", 0, 0.5, 0.1614], ["Zn", "1a", 0, 0, 0]], "relaxed_in": "r²SCAN", "starting_structure": "a calculated one from the Alexandria database"}, "values": {"mean_charges_e": {"Mg": 1.57, "Ag": -0.38, "Zn": 0.31}, "charges_of_unlike_sites_e": {"Ag1": -0.1, "Ag2": -0.52, "Ag3": -0.54, "Ag4": -0.31}, "mean_basin_volumes_Å3": {"Mg": 6.2, "Ag": 19.9, "Zn": 14.0}}, "ground_state": {"method": "r²SCAN", "program": "our DFT code", "energy_above_hull_meV_per_atom": 8, "magnetic_order": "none"}, "run_times": {"this_property": ["Our DFT code, r²SCAN single point with Bader charges (12 atoms, 432 k-points): 55 s on 4 vCPUs (Intel Xeon)."]}}